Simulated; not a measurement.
{"formula": "CaMo2O5(SeO3)2", "space_group": "P-1", "property": "electric field gradients and quadrupole couplings", "method": {"name": "r²SCAN+rVV10", "program": "dft", "known_error": "In our tests on 74 crystals, 83 quadrupole couplings of various elements lay typically 10% from the measured ones, and within 25% four times in five, though small ones can be far off."}, "notes": ["The gradients are for atoms at rest. Vzz is the tensor's principal value of largest size. A coupling is the size of eQVzz/h, for the isotope's tabulated quadrupole moment Q (Stone, IAEA, INDC(NDS)-0833, 2021). A site's number counts its element's sites in the structure's order.", "The remaining notes are on the crystal's structure and ground state.", "The gap in r²SCAN+rVV10 is typically 20 to 30% too narrow, by our tests."], "caution": "Some of these results are doubtful; see the notes after them.", "values": {"sites": {"Ca": {"Vzz_1e21_V_per_m2": 2.13, "asymmetry": 0.94, "isotope": "43Ca", "quadrupole_coupling_size_MHz": 2.1, "highest_NQR_line_MHz": 0.406}, "Mo1": {"Vzz_1e21_V_per_m2": -6.79, "asymmetry": 0.85, "isotope": "95Mo", "quadrupole_coupling_size_MHz": 3.61, "highest_NQR_line_MHz": 0.98}, "Mo2": {"Vzz_1e21_V_per_m2": -7.62, "asymmetry": 0.65, "isotope": "95Mo", "quadrupole_coupling_size_MHz": 4.05, "highest_NQR_line_MHz": 1.14}, "Se1": {"Vzz_1e21_V_per_m2": -36.4, "asymmetry": 0.21}, "Se2": {"Vzz_1e21_V_per_m2": -37.4, "asymmetry": 0.22}, "O1": {"Vzz_1e21_V_per_m2": 2.75, "asymmetry": 0.41, "Vzz_axis": "at 88° to its shortest bond (to Mo)", "isotope": "17O", "quadrupole_coupling_size_MHz": 1.7, "highest_NQR_line_MHz": 0.496}, "O2": {"Vzz_1e21_V_per_m2": 14.0, "asymmetry": 0.21, "Vzz_axis": "towards a neighbouring Se", "isotope": "17O", "quadrupole_coupling_size_MHz": 8.67, "highest_NQR_line_MHz": 2.58}, "O3": {"Vzz_1e21_V_per_m2": 12.8, "asymmetry": 0.51, "Vzz_axis": "towards a neighbouring Se", "isotope": "17O", "quadrupole_coupling_size_MHz": 7.9, "highest_NQR_line_MHz": 2.26}, "O4": {"Vzz_1e21_V_per_m2": 4.83, "asymmetry": 0.62, "Vzz_axis": "towards a neighbouring Mo", "isotope": "17O", "quadrupole_coupling_size_MHz": 2.99, "highest_NQR_line_MHz": 0.843}, "O5": {"Vzz_1e21_V_per_m2": 4.45, "asymmetry": 0.69, "Vzz_axis": "at 79° to its shortest bond (to Mo)", "isotope": "17O", "quadrupole_coupling_size_MHz": 2.75, "highest_NQR_line_MHz": 0.766}, "O6": {"Vzz_1e21_V_per_m2": 12.6, "asymmetry": 0.42, "Vzz_axis": "towards a neighbouring Se", "isotope": "17O", "quadrupole_coupling_size_MHz": 7.81, "highest_NQR_line_MHz": 2.27}, "O7": {"Vzz_1e21_V_per_m2": 2.64, "asymmetry": 0.64, "Vzz_axis": "at 88° to its shortest bond (to Mo)", "isotope": "17O", "quadrupole_coupling_size_MHz": 1.63, "highest_NQR_line_MHz": 0.459}, "O8": {"Vzz_1e21_V_per_m2": 13.1, "asymmetry": 0.37, "Vzz_axis": "towards a neighbouring Se", "isotope": "17O", "quadrupole_coupling_size_MHz": 8.1, "highest_NQR_line_MHz": 2.37}, "O9": {"Vzz_1e21_V_per_m2": 3.87, "asymmetry": 0.7, "Vzz_axis": "at 73° to its shortest bond (to Mo)", "isotope": "17O", "quadrupole_coupling_size_MHz": 2.39, "highest_NQR_line_MHz": 0.665}, "O10": {"Vzz_1e21_V_per_m2": 12.3, "asymmetry": 0.6, "Vzz_axis": "towards a neighbouring Se", "isotope": "17O", "quadrupole_coupling_size_MHz": 7.64, "highest_NQR_line_MHz": 2.16}, "O11": {"Vzz_1e21_V_per_m2": 14.1, "asymmetry": 0.18, "Vzz_axis": "towards a neighbouring Se", "isotope": "17O", "quadrupole_coupling_size_MHz": 8.72, "highest_NQR_line_MHz": 2.6}}}, "structure": {"cell": {"a": 7.937, "b": 7.759, "c": 8.572, "alpha": 66.21, "beta": 84.49, "gamma": 67.46}, "sites": [["Ca", "2i", 0.2282, 0.066, 0.4782], ["Mo", "2i", 0.03, 0.7799, 0.942], ["Mo", "2i", 0.3732, 0.2267, 0.7957], ["Se", "2i", 0.2248, 0.7348, 0.3265], ["Se", "2i", 0.4519, 0.7434, 0.847], ["O", "2i", 0.0485, 0.2547, 0.218], ["O", "2i", 0.0942, 0.8267, 0.4592], ["O", "2i", 0.0985, 0.894, 0.1304], ["O", "2i", 0.1697, 0.2328, 0.9233], ["O", "2i", 0.1985, 0.5547, 0.0613], ["O", "2i", 0.2175, 0.8784, 0.7916], ["O", "2i", 0.2684, 0.2691, 0.6098], ["O", "2i", 0.3721, 0.8607, 0.2994], ["O", "2i", 0.3919, 0.45, 0.7667], ["O", "2i", 0.4772, 0.9003, 0.9352], ["O", "2i", 0.4815, 0.1656, 0.3484]], "relaxed_in": "r²SCAN+rVV10", "starting_structure": "a guess, made by putting other elements into another crystal's structure, and relaxing or resizing it with learned potentials"}, "ground_state": {"method": "r²SCAN+rVV10", "program": "dft", "energy_above_hull_meV_per_atom": 2, "magnetic_order": "none"}, "notes_on_the_results": {"notes": ["By Löwdin's projections, O11's p orbital along the axis of Vzz holds 1.39 electrons, and the two across it 1.78 each on average; O2's p orbital along the axis of Vzz holds 1.39 electrons, and the two across it 1.78 each on average; O8's p orbital along the axis of Vzz holds 1.41 electrons, and the two across it 1.77 each on average. These counts move charge from anions to cations, so they compare only between sites with like neighbours, and to about 0.03 electron. In our tests such counts followed large changes of a gradient, but not always those of about 10%.", "Where the asymmetry is near 1, Vzz's sign and axis say little."]}, "run_times": {"this_property": ["r²SCAN+rVV10 single point with electric field gradients (32 atoms, 100 k-points): 33 s on 16 vCPUs (AMD EPYC).", "r²SCAN+rVV10 single point (32 atoms, 100 k-points): 45 s on 16 vCPUs (AMD EPYC).", "Together these used 21 vCPU-minutes."]}}